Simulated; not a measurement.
{"formula": "Rh2Zn3Sn2", "space_group": "P6_3/mmc", "property": "Mössbauer parameters", "of": {"nucleus": "119Sn"}, "method": {"name": "r²SCAN", "program": "dft", "known_error": "In our tests its isomer shifts missed 27 measured ones by 0.12 mm/s on average, and its splittings were typically a quarter off, and too large for tin(II)."}, "notes": ["The parameters are for atoms at rest. Velocities are for the γ ray of 23.87 keV. The splitting has the sign of eQVzz, for the excited level's tabulated quadrupole moment Q of −132 mb (Stone, IAEA, INDC(NDS)-0833, 2021).", "The isomer shift is against CaSnO₃ or SnO₂, from the density at the nucleus by a straight line that is fitted to the measured shifts of 27 sites. How well it ranks similar crystals hasn't been tested.", "Spin–orbit coupling is left out, which can move the gradients at and beside Sn. In our tests it moved some heavy elements' by next to nothing, and Bi's in Bi₂Se₃ by over half."], "structure": {"cell": {"a": 4.258, "c": 15.528}, "sites": [["Rh", "2a", 0, 0, 0], ["Rh", "2c", "1/3", "2/3", 0.25], ["Zn", "2d", "1/3", "2/3", 0.75], ["Zn", "4e", 0, 0, 0.1681], ["Sn", "4f", "1/3", "2/3", 0.0736]], "relaxed_in": "r²SCAN", "starting_structure": "a calculated one, made by putting other elements into a structure from the Materials Project or the Crystallography Open Database and relaxing it with the learned potential PET-OMat"}, "values": {"sites": {"Sn": {"isomer_shift_mm_per_s": 1.73, "quadrupole_splitting_mm_per_s": 0.18, "Vzz_1e21_V_per_m2": -2.16, "asymmetry": 0, "Vzz_axis": "along c (towards a neighbouring Rh)"}}}, "ground_state": {"method": "r²SCAN", "program": "dft", "energy_above_hull_meV_per_atom": 35, "magnetic_order": "none"}, "notes_on_the_results": {"notes": ["At Sn, a coarser mesh of k-points changes the quadrupole splitting by 0.03 mm/s.", "By Löwdin's projections, Sn's valence shell holds 1.49 s and 2.90 p electrons, of which the p orbital along the axis of Vzz holds 0.98 electrons, and the two across it 0.96 each on average. These counts move charge from anions to cations, so they compare only between sites with like neighbours, and to about 0.03 electron. In our tests an imbalance of under 0.2 electron followed the gradient poorly. In a few test crystals an s electron was worth about +3.6 mm/s of shift, and a p electron −0.4."]}, "run_times": {"this_property": ["r²SCAN single point with electric field gradients (14 atoms, 900 k-points): 16 s on 16 vCPUs (AMD EPYC).", "r²SCAN single point with electric field gradients (14 atoms, 576 k-points): 30 s on 4 vCPUs (AMD EPYC).", "r²SCAN single point (14 atoms, 576 k-points): 44 s on 4 vCPUs (AMD EPYC).", "Together these used 9.2 vCPU-minutes."]}}